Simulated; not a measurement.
{"property": "XPS core-level shifts at a defect", "host": "wurtzite AlN", "formula": "AlN", "space_group": "P6_3mc", "defect": "Sc on a site of Al next to Ti on a site of Al", "symbol": "Sc_Al–Ti_Al(+1)", "charge": 1, "series": ["Core-level shifts of Ti in wurtzite AlN", "Core-level shifts of Sc in wurtzite AlN", "Core-level shifts of the host's atoms around a guest on a site of Al next to Ti on a site of Al in wurtzite AlN"], "method": "Every value is calculated by DFT, and not measured, in the plane-wave PAW program VASP 6.6.1. The cell has 160 sites, on a lattice from r²SCAN in our DFT code, with one mean-value k-point, a cutoff of 410 eV and the PAW files Al_GW, N, Sc_sv and Ti_sv. The start is the lowest state of this charge in an earlier search of many sites, shapes and spins, in r²SCAN and HSE06. Its relaxation is in the meta-GGA r²SCAN, as a closed shell. That state's bonds, charges and core levels are used to choose at most three atoms, within 5.5 Å of the defect. On that structure, r²SCAN, the screened hybrid HSE06 and the GGA PBEsol give each one's binding energy as the difference of two total energies (ΔSCF), without and with a whole core hole. Its electron leaves the cell, the valence electrons relax, and the atoms and the other core electrons are held. The hole has no spin, and there is no spin–orbit coupling. Such an energy holds a constant of the PAW file, so only its shift is given, from a reference in the same supercell. Our own code aligns each cell with the perfect one by its far atoms' core levels, and takes out the potential of a charged defect's images, as Kumagai and Oba's point charges (Phys. Rev. B 89, 195205) in the crystal's calculated static permittivity. Bader charges are from critic2, with the smooth valence density summed in the whole density's basins, so they can differ from all-electron ones. The warm-ups start from neutral atoms' density, which in a charged cell draws a harmless warning from VASP's mixer (BRMIX).", "definitions": "A positive shift is to a higher binding energy. It's that between two peaks of one sample, with one Fermi level, in the limit of few defects. A defect that moves the Fermi level also moves all the peaks together, which isn't counted. A charged defect's own potential is counted, with no screening by free carriers or by a nearby defect of the other sign. The initial-state part is from the Kohn–Sham core level in the ground state, and the screening part is the rest, which is negative where the electrons screen the hole better than at the reference. The final state is the one that an SCF with a closed shell reached, and there are no satellites, widths or intensities. Few atoms lie beside a dilute defect, so a shift doesn't show that its peak could be seen. A small v is a vacancy.", "lab_check": "This method missed its lab check, whose mark was a mean miss of 25%. On 36 shifts of a host's atom with one or two known bonds changed, r²SCAN's mean miss was 0.63 eV, or 56% of the measured shifts' mean size (59% in HSE06 and 52% in PBEsol). Of the 34 that were measured at 0.3 eV or more, it gave 33 the right sign and 1 almost no shift, but it gave the smaller shift of Si–H in silicon the wrong sign. All are lines of O, C, Si, Ge or As, so no metal's line was checked, and none was measured at a lone defect in a bulk crystal. They are of the same bond at a surface, at an interface or in a film, where its strain, screening and charge differ. Our shift was too large in 13 of the 14 where our defect was charged (mostly O–H), and too small in 15 of the 22 where it was neutral. On 6 shifts between two forms of a guest, mostly in heavily doped or implanted samples, r²SCAN's mean miss was 2.55 eV (89%), with every sign right. Most of that miss is from two shifts in SiO₂ between forms of opposite charge, which it made about 2.5 times too large.", "known_error": "In our tests in r²SCAN, a cell about twice as large moved 35 shifts at 16 charged defects by a mean 0.02 eV (1.5% of their mean size) and at most 0.08, and 12 shifts at 6 neutral ones by a mean 0.04 eV (6%) and at most 0.15, at a deep defect in silicon. A cutoff of 600 eV with harder PAW files for the light elements moved 20 shifts by a mean 0.01 eV (0.7%). Like atoms' core levels in the perfect cells differ by up to 0.04 eV, and mostly by under 0.01, so a shift of under 0.1 eV means little. Searching 61 defects again, with three times the random moves, found a lower state at 7 of their 183 stable charges (4%).", "lines": [{"line": "Ti 2p", "atom": "Ti1", "which": "the defect's own Ti", "neighbours_in_r²SCAN": "4 N at 1.90 to 1.94 Å", "Bader_charge_in_r²SCAN_e": 1.99, "against": "the line of Ti_Al(+1) in the same crystal", "shift_eV": {"r²SCAN": -0.09, "HSE06": -0.08, "PBEsol": -0.08}, "agreement_between_methods": "The three methods agree that it's within 0.1 eV of zero. They span 0.01 eV.", "parts_in_r²SCAN_eV": {"initial_state": -0.09, "screening": 0.0}, "alignment_and_images_included_in_r²SCAN_eV": 0.0, "reference_sites_in_r²SCAN": [{"neighbours": "4 N at 1.92 to 1.93 Å", "Bader_charge_e": 2.0}]}, {"line": "Sc 2p", "atom": "Sc2", "which": "the defect's own Sc", "neighbours_in_r²SCAN": "4 N at 2.03 to 2.08 Å", "Bader_charge_in_r²SCAN_e": 1.85, "against": "the line of Sc_Al(0) in the same crystal", "shift_eV": {"r²SCAN": 0.62, "HSE06": 0.62, "PBEsol": 0.6}, "agreement_between_methods": "The three methods agree on the sign. They span 0.02 eV, or 3% of their mean size.", "parts_in_r²SCAN_eV": {"initial_state": 0.66, "screening": -0.04}, "alignment_and_images_included_in_r²SCAN_eV": 0.43, "reference_sites_in_r²SCAN": [{"neighbours": "4 N at 2.04 to 2.08 Å", "Bader_charge_e": 1.85}]}, {"line": "N 1s", "atom": "N3", "which": "the N whose bonds the defect changes most, or one of several such, which is on or near a site of its own, 1.9 Å from the nearest part of the defect", "neighbours_in_r²SCAN": "1 Ti at 1.90 Å, 2 Al at 1.90 Å and 1 Sc at 2.08 Å", "Bader_charge_in_r²SCAN_e": -1.98, "against": "the line of N in the perfect crystal", "shift_eV": {"r²SCAN": 0.56, "HSE06": 0.61, "PBEsol": 0.57}, "agreement_between_methods": "The three methods agree on the sign. They span 0.05 eV, or 9% of their mean size.", "parts_in_r²SCAN_eV": {"initial_state": 0.99, "screening": -0.43}, "alignment_and_images_included_in_r²SCAN_eV": 0.45, "reference_sites_in_r²SCAN": [{"neighbours": "4 Al at 1.89 to 1.90 Å", "Bader_charge_e": -2.4}]}], "structure_in_r²SCAN": {"shape": "One Ti lies on a 4-fold site of Al, with 4 N at 1.90 to 1.94 Å. One Sc lies on a 4-fold site of Al, with 4 N at 2.03 to 2.08 Å. Those two atoms are 3.14 Å apart.", "largest_force_eV_per_Å": 0.02, "triplet_above_the_closed_shell_at_this_structure_and_k_point_eV": 4.1, "nearest_and_most_shifted_atoms": {"columns": "atom, x, y and z (Å from the defect's middle), Bader charge (e), and initial-state shift (eV; Al 2p, N 1s, Sc 2p and Ti 2p) from its own site in the perfect crystal, or for one of the defect's own atoms from its reference", "rows": ["Ti1 -0.800 -0.464 -1.265 +1.99 -0.09", "Sc2 0.800 0.464 1.266 +1.85 +0.66", "N3 -0.916 -0.531 0.631 -1.98 +0.99", "N4 -2.375 0.485 -1.795 -2.12 +0.99", "N5 -0.768 -2.305 -1.793 -2.13 +1.00", "N6 0.831 0.480 -1.722 -2.15 +1.22", "N7 2.482 -0.518 0.677 -2.24 +0.23", "N8 0.795 2.413 0.677 -2.24 +0.23", "N9 0.790 0.455 3.325 -2.25 +0.29", "N10 -0.759 -0.440 -4.204 -2.39 +0.74", "Al11 -0.763 -2.267 -3.713 +2.40 +0.56", "Al12 -2.343 0.470 -3.714 +2.40 +0.56", "Al13 0.813 0.469 -3.680 +2.40 +0.72", "Al14 0.803 2.332 -1.191 +2.40 +0.52", "Al15 2.417 -0.473 -1.192 +2.40 +0.52", "Al16 -3.918 -0.452 -1.169 +2.40 +0.53", "Al17 0.821 -3.167 -1.173 +2.40 +0.57", "Al18 -0.792 -2.300 1.317 +2.40 +0.58"]}, "references": {"Sc_Al(0)": "One Sc lies on a 4-fold site of Al, with 4 N at 2.04 to 2.08 Å.", "Ti_Al(+1)": "One Ti lies on a 4-fold site of Al, with 4 N at 1.92 to 1.93 Å."}, "primitive_cell_Å": ["3.1071 0.0000 0.0000", "-1.5536 2.6908 0.0000", "0.0000 0.0000 4.9789"], "supercell_matrix": [[-4, 0, 0], [1, -2, 2], [2, 5, 0]], "nearest_image_Å": 12.4}, "run_times": ["r²SCAN relaxation in VASP, with core levels and a triplet's single point, 3 runs (160 atoms): 415 to 564 s each on 16 vCPUs (AMD EPYC, Intel Xeon).", "r²SCAN relaxation of the perfect cell in VASP, with core levels (160 atoms): 205 s on 16 vCPUs (AMD EPYC).", "r²SCAN single point in VASP, and its Bader charges in critic2, 4 runs (160 atoms): 201 to 268 s each on 16 vCPUs (AMD EPYC, Intel Xeon).", "r²SCAN single points without a core hole and with each, in VASP, from a semilocal warm-up, 4 runs (160 atoms): 313 to 1,417 s each on 16 vCPUs (AMD EPYC).", "HSE06 single point without a core hole, in VASP, from a semilocal warm-up, 4 runs (160 atoms): 471 to 629 s each on 16 vCPUs (AMD EPYC, Intel Xeon).", "HSE06 single point with a core hole, in VASP, from a semilocal warm-up, 6 runs (160 atoms): 400 to 1,685 s each on 16 vCPUs (AMD EPYC, Intel Xeon).", "PBEsol single points without a core hole and with each, in VASP, from a semilocal warm-up, 4 runs (160 atoms): 100 to 610 s each on 16 vCPUs (AMD EPYC, Intel Xeon).", "PBEsol single point without a core hole, in VASP, from a semilocal warm-up (160 atoms): 59 s on 16 vCPUs (Intel Xeon)."]}